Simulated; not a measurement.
{"formula": "Ag2BeSiSe4", "space_group": "I-4", "property": "phonon spectrum", "method": {"name": "harmonic phonons by finite displacements in r²SCAN", "program": "The DFT code for the forces and phonopy 4.13 for the dynamical matrices, with our own scripts for the force constants, their interpolation and the sums", "known_error": "In our tests of r²SCAN on insulators without moments, the highest optical frequency at Γ, without any longitudinal shift, was typically 1.3% from the measured one (91 crystals) and the entropy at 298 K 1.2% (62), with nine in ten within about 6 and 4%, but one soft polar mode was 30% too low. Those tests had phonopy's usual interpolation, and not this one, which hasn't been tested against measurement. It's least sure for the softest sound waves, which it can make too stiff or too soft, and so for the displacements, above all in layers, chains or molecules."}, "notes": ["The force constants are from frozen waves at 4 distinct wavevectors, on a superlattice that is at least 11 Å across.", "The LO–TO splitting is from Born charges and ε∞ found by perturbation theory with r²SCAN.", "The optical frequencies at Γ are without the shift of the longitudinal modes.", "The sums over the modes are given whether or not the crystal survives to each temperature, and leave out anharmonicity and thermal expansion.", "An instability between the calculated wavevectors could be missed, as could a weak one to a uniform strain.", "The Debye temperature is that of a Debye spectrum with the same mean frequency, and can lie far from the usual one, which rests on the sound waves.", "Wavevectors q are in the reciprocal axes of the conventional cell.", "The remaining notes are on the crystal's structure and ground state.", "r²SCAN puts Cu's and Ag's filled d levels too high, so such a compound's gap is typically 0.6 to 1.1 eV too narrow, and can close."], "structure": {"cell": {"a": 5.907, "c": 10.243}, "sites": [["Ag", "2a", 0, 0, 0], ["Ag", "2c", 0, 0.5, 0.25], ["Be", "2b", 0, 0, 0.5], ["Si", "2d", 0, 0.5, 0.75], ["Se", "8g", 0.1946, 0.2484, 0.6219]], "relaxed_in": "r²SCAN", "starting_structure": "a calculated one from the Alexandria database"}, "values": {"has_imaginary_modes": false, "highest_frequency_cm-1": 492, "optical_frequencies_at_gamma_cm-1": [28, 28, 55, 68, 101, 101, 151, 151, 155, 162, 169, 169, 174, 182, 223, 376, 389, 389, 442, 467, 467], "highest_longitudinal_frequency_at_gamma_cm-1": 489, "frequencies_at_zone_boundary_cm-1": {"q = (1/2, 0, 1/2)": [29, 38, 46, 52, 61, 69, 90, 106, 124, 128, 132, 138, 148, 166, 171, 184, 188, 219, 383, 389, 409, 435, 474, 489], "q = (0, 0, 1)": [30, 30, 48, 51, 54, 54, 108, 108, 124, 142, 146, 146, 153, 156, 156, 157, 192, 213, 383, 383, 411, 445, 492, 492], "q = (1/2, 1/2, 0)": [36, 37, 43, 46, 50, 51, 101, 101, 127, 137, 143, 146, 149, 156, 170, 172, 197, 218, 388, 395, 414, 451, 469, 480]}, "dispersion_cm-1": {"(ζ, 0, 0)": {"ζ = 0": [0, 0, 0, 28, 28, 55, 68, 101, 106, 151, 153, 155, 162, 169, 170, 174, 182, 223, 376, 389, 403, 442, 467, 489], "ζ = 1/4*": [25, 30, 31, 40, 51, 61, 78, 98, 103, 138, 141, 148, 163, 169, 172, 181, 185, 222, 377, 390, 404, 439, 469, 489], "ζ = 1/2*": [37, 38, 43, 52, 62, 69, 97, 105, 109, 127, 132, 135, 158, 167, 171, 181, 190, 219, 384, 389, 407, 437, 473, 489], "ζ = 3/4*": [33, 40, 47, 50, 56, 59, 100, 110, 126, 135, 139, 142, 152, 155, 164, 169, 194, 215, 385, 390, 406, 439, 484, 491], "ζ = 1": [30, 30, 48, 51, 54, 54, 108, 108, 124, 142, 146, 146, 153, 156, 156, 157, 192, 213, 383, 383, 411, 445, 492, 492]}, "(ζ, ζ, 0)": {"ζ = 0": [0, 0, 0, 28, 28, 55, 68, 101, 106, 151, 153, 155, 162, 169, 170, 174, 182, 223, 376, 389, 403, 442, 467, 489], "ζ = 1/8*": [19, 20, 31, 33, 41, 57, 74, 101, 102, 142, 148, 153, 162, 167, 172, 179, 184, 223, 377, 391, 403, 441, 469, 488], "ζ = 1/4*": [29, 33, 38, 39, 61, 66, 89, 97, 102, 132, 141, 148, 159, 162, 173, 185, 187, 222, 381, 393, 406, 441, 473, 483], "ζ = 3/8*": [36, 39, 39, 43, 56, 59, 98, 101, 117, 133, 142, 145, 153, 156, 170, 181, 194, 219, 387, 394, 411, 446, 473, 479], "ζ = 1/2": [36, 37, 43, 46, 50, 51, 101, 101, 127, 137, 143, 146, 149, 156, 170, 172, 197, 218, 388, 395, 414, 451, 469, 480]}, "(0, 0, ζ)": {"ζ = 0": [0, 0, 0, 28, 28, 55, 69, 101, 101, 151, 151, 155, 167, 169, 169, 174, 182, 223, 389, 389, 410, 450, 467, 467], "ζ = 1/4*": [14, 14, 28, 31, 31, 54, 72, 102, 102, 151, 151, 154, 163, 167, 167, 176, 182, 222, 388, 388, 410, 449, 471, 471], "ζ = 1/2*": [23, 23, 41, 41, 45, 53, 86, 104, 104, 149, 149, 152, 158, 163, 163, 171, 186, 219, 385, 385, 410, 447, 480, 480], "ζ = 3/4*": [28, 28, 48, 50, 50, 52, 107, 107, 108, 147, 147, 149, 155, 158, 158, 161, 190, 215, 384, 384, 411, 446, 489, 489], "ζ = 1": [30, 30, 48, 51, 54, 54, 108, 108, 124, 142, 146, 146, 153, 156, 156, 157, 192, 213, 383, 383, 411, 445, 492, 492]}}, "density_of_states": {"bin_width_cm-1": 25, "percent_of_modes": [1, 15, 10, 4, 7, 13, 13, 7, 4, 0, 0, 0, 0, 0, 0, 8, 4, 4, 3, 6]}, "mean_frequency_cm-1": 194, "mean_frequency_by_element_cm-1": {"Ag": 73, "Be": 435, "Si": 356, "Se": 154}, "debye_temperature_of_the_mean_frequency_K": 372, "widest_gap_cm-1": 153, "branch_groups": [{"branches": 17, "range_cm-1": [0, 197], "kinetic_energy_percent": {"Se": 61, "Ag": 35}}, {"branches": 1, "range_cm-1": [213, 223], "kinetic_energy_percent": {"Se": 99}}, {"branches": 2, "range_cm-1": [376, 396], "kinetic_energy_percent": {"Si": 65, "Se": 19, "Be": 16}}, {"branches": 1, "range_cm-1": [403, 414], "kinetic_energy_percent": {"Si": 78, "Se": 17}}, {"branches": 1, "range_cm-1": [435, 451], "kinetic_energy_percent": {"Be": 78, "Si": 17}}, {"branches": 2, "range_cm-1": [467, 492], "kinetic_energy_percent": {"Be": 83, "Si": 11}}], "zero_point_energy_meV_per_atom": 36.1, "vibrational_free_energy_meV_per_atom": {"50 K": 35, "100 K": 29, "200 K": 7, "298 K": -25, "600 K": -166, "1000 K": -410}, "vibrational_entropy_J_per_K_mol_atoms": {"50 K": 6.5, "100 K": 14.8, "200 K": 27.2, "298 K": 35.8, "600 K": 52.3, "1000 K": 64.8}, "isochoric_heat_capacity_J_per_K_mol_atoms": {"50 K": 8.9, "100 K": 15.1, "200 K": 20.4, "298 K": 22.5, "600 K": 24.3, "1000 K": 24.7}, "isochoric_specific_heat_at_298_K_J_per_g_K": 0.317, "mean_on_site_force_constant_N_per_m": {"Ag": 47, "Be": 105, "Si": 232, "Se": 142}, "rms_displacement_along_one_axis_at_298_K_Å": {"Ag": 0.168, "Be": 0.116, "Si": 0.096, "Se": 0.112}, "rms_displacement_along_one_axis_at_0_K_Å": {"Ag": 0.054, "Be": 0.072, "Si": 0.048, "Se": 0.044}, "rms_displacement_by_axis_at_298_K_Å": {"Ag": {"c": 0.177, "perpendicular to c": 0.164}, "Be": {"c": 0.116, "perpendicular to c": 0.115}, "Si": {"c": 0.096, "perpendicular to c": 0.096}, "Se": {"c": 0.122, "perpendicular to c": 0.107}}}, "ground_state": {"method": "r²SCAN", "program": "dft", "energy_above_hull_meV_per_atom": 17, "magnetic_order": "none"}, "notes_on_the_results": {"notes": ["For the interpolation, each force constant, apart from the dipoles' part, which is summed by Ewald's method, is shared among its pair's periodic images, with weights that fall as the seventh power of their distance, and the shares are then adjusted to meet Born and Huang's conditions of rotational invariance and zero stress. That leaves the modes at the superlattice's own wavevectors as they were calculated.", "The zone's boundary is listed only where a wave doubles the cell. The softest mode there has 59% of its kinetic energy on Ag and 39% on Se. Ag moves furthest.", "The dispersion's lines are in the reciprocal axes of the conventional cell, and run from Γ up to the wave that doubles the primitive cell. A point with * is interpolated, which is least sure for the lowest branches, and can make a real mode imaginary, or an imaginary one real. At ζ = 0 the longitudinal modes have their shift for that direction."]}, "run_times": {"this_property": ["r²SCAN single point, 15 runs (8 atoms, 128 k-points): 15 to 28 s each on 4 vCPUs (AMD EPYC), summing to 5.5 min.", "r²SCAN single point, 44 runs (16 atoms, 64 k-points): 12 to 21 s each on 16 vCPUs (AMD EPYC), summing to 12 min.", "r²SCAN DFPT permittivity and Born charges with their ground state (8 atoms, 5×5×5 k-mesh, further k-points of its own for the field's response): 2.0 min on 4 vCPUs (Intel Xeon 6975P-C).", "phonopy, phonon spectrum and thermal properties from given force constants (8 atoms): 2 s on 4 vCPUs (AMD EPYC).", "phonopy, phonon spectrum and thermal properties from given force constants (8 atoms): 10 s on 1 vCPU (Intel Xeon).", "phonopy, phonon density of states from given force constants (8 atoms): 4 s on 1 vCPU (Intel Xeon).", "phonopy, phonon dispersion from given force constants (8 atoms): 1 s on 1 vCPU (Intel Xeon).", "Together these used 3.8 vCPU-hours."]}}